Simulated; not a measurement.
{"formula": "Mg6ZnCoO8", "space_group": "P4/mmm", "property": "effective masses", "method": {"name": "r²SCAN+U without spin–orbit coupling or phonons, as the bare bands' conductivity masses, averaged over each edge's carriers at 300 K", "program": "The DFT code and BoltzTraP2 26.3.1"}, "notes": ["A carrier's mass is the harmonic mean over directions.", "The distance to the next band is the least at one k-point, among the states within 0.1 eV of the edge.", "The masses are averaged over magnetic domains.", "The moments are held in their order, which a real crystal may have lost at 300 K. Another order, even of nearly the same energy, can halve or double a heavy mass.", "Values are capped at 50 mₑ. A heavier mass is only rough, and the interpolation's noise can make it far too light.", "The calculated cell is nearly 16 copies of a smaller one. That folds the bands, so the next band can be the same one, brought from another wavevector.", "These masses can depend strongly on the U, and with the same U two codes differed by a quarter in one of our tests. Real carriers in such a crystal may hop as small polarons, which are left out.", "The remaining notes are on the crystal's structure and ground state.", "In our tests on oxides, the gap in r²SCAN with a U missed measured ones by 0.5 eV on average, and was about as often too wide as too narrow.", "r²SCAN+U can choose the wrong magnetic order, or give one to a crystal that really has none."], "caution": "Some of these results are doubtful; see the notes after them.", "values": {"electron_mass_mₑ": 45, "electron_masses_by_direction_mₑ": {"in the ab plane": 33, "along c": "over 50"}, "electron_density_of_states_mass_mₑ": 18, "effective_density_of_conduction_states_at_300_K_per_cm3": 1.8e+21, "distance_to_the_next_conduction_band_of_its_spin_eV": 0.16, "hole_mass_mₑ": 1.5, "hole_masses_by_direction_mₑ": {"in the ab plane": 3.1, "along c": 0.76}, "hole_density_of_states_mass_mₑ": 1.9, "effective_density_of_valence_states_at_300_K_per_cm3": 6.5e+19, "distance_to_the_next_valence_band_of_its_spin_eV": 0.18}, "structure": {"cell": {"a": 4.221, "c": 8.444}, "sites": [["Mg", "1a", 0, 0, 0], ["Mg", "1b", 0, 0, 0.5], ["Mg", "4i", 0, 0.5, 0.2501], ["Zn", "1c", 0.5, 0.5, 0], ["Co", "1d", 0.5, 0.5, 0.5], ["O", "2e", 0, 0.5, 0.5], ["O", "2f", 0, 0.5, 0], ["O", "2g", 0, 0, 0.2501], ["O", "2h", 0.5, 0.5, 0.25]], "relaxed_in": "r²SCAN+U (U = 2.3 eV on Co)", "starting_structure": "a calculated one from the Materials Project"}, "ground_state": {"method": "r²SCAN+U", "program": "dft", "energy_above_hull_meV_per_atom": 12, "magnetic_order": "antiferromagnetic"}, "notes_on_the_results": {"notes": ["Electrons: 33.3 mₑ in the ab plane and 140 along c, with a harmonic mean of 44.6. Their density-of-states mass, with all bands and valleys, is 17.5 mₑ. At the edge's own wavevector, the next band of its spin lies 1.34 eV higher. Among the states within 0.1 eV of the edge, that vertical distance falls to about 0.16 eV."], "on_the_method": {"known_error": "We have no test on magnets or on bands as narrow as its electrons', whose masses depend strongly on the functional and the U, and whose real carriers often hop as small polarons."}}, "run_times": {"this_property": ["r²SCAN+U single point with band energies, 5 runs (32 atoms, 140 k-points, spin-polarised): from 27 s (bands at 63 k-points) to 1.7 min (bands at 320 k-points) on 16 vCPUs (AMD EPYC), summing to 6.0 min.", "BoltzTraP2, band interpolation and Boltzmann transport (32 atoms, 10 bands, 571 irreducible k-points): 8 s on 4 vCPUs (AMD EPYC).", "Together these used 96 vCPU-minutes."]}}